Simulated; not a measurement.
{"material": "amorphous Sn₅₂Ge₃₀In₁₈ oxide", "nominal_atomic_percent": {"Ge": 10.31, "In": 6.19, "O": 65.64, "Sn": 17.87}, "how_its_cells_were_made": "The learned potential PET-MAD-S 1.6 cooled 6 melts of about 98 atoms (starting temperature 3400 to 4100 K) at 76 to 91 K/ps, with its pressure corrected to DFT's, to 45% of their starting temperature, and then to 300 K in a few ps. VASP, in r²SCAN+rVV10 without spin, then relaxed each glass's atoms and volume at 0 K. Springs kept the hot anions from pairing. So fast a quench leaves more disorder than a real glass has, and the composition may really crystallise or unmix.", "cell": "Number 2 of 6. One cell's values scatter about the glass's.", "atoms_in_the_cell": {"Ge": 11, "In": 6, "O": 67, "Sn": 18}, "structure": {"method": "A learned potential's quench, last relaxed in r²SCAN+rVV10 by our DFT code.", "cubic_cell_side_angstrom": 10.821, "positions_angstrom": {"Ge": [[10.6, 9.67, 1.13], [10.16, 2.67, 9.69], [2.18, 7.99, 5.64], [10.1, 0.0, 5.98], [2.86, 2.88, 9.56], [2.19, 10.78, 4.76], [1.86, 4.31, 1.9], [5.41, 9.86, 0.16], [8.94, 1.46, 1.59], [6.12, 6.62, 5.85], [3.5, 5.73, 4.13]], "In": [[2.75, 10.77, 8.97], [0.26, 2.7, 4.0], [7.55, 0.17, 4.35], [4.87, 8.75, 3.21], [0.08, 8.44, 8.07], [10.3, 6.37, 2.2]], "O": [[6.46, 6.44, 0.96], [1.31, 9.55, 5.76], [10.26, 10.32, 7.61], [9.93, 2.34, 8.01], [6.68, 9.06, 4.17], [7.24, 6.03, 4.44], [5.49, 7.85, 7.44], [0.84, 5.42, 0.91], [3.04, 1.54, 5.11], [0.69, 8.18, 1.73], [4.56, 10.63, 8.03], [2.89, 1.38, 10.59], [8.81, 7.97, 2.37], [4.84, 6.85, 4.51], [3.84, 10.01, 1.58], [1.6, 2.57, 2.15], [7.58, 7.64, 6.23], [6.14, 3.44, 3.06], [1.36, 10.16, 0.33], [9.55, 3.93, 5.01], [0.58, 7.24, 6.38], [1.0, 3.29, 9.93], [3.15, 7.03, 6.76], [4.62, 2.82, 9.27], [2.27, 1.8, 8.12], [7.06, 3.25, 5.37], [2.66, 4.37, 8.33], [4.67, 5.95, 9.42], [7.79, 2.67, 0.7], [9.91, 0.03, 2.21], [9.24, 5.05, 7.14], [4.67, 2.77, 6.69], [8.89, 6.5, 0.07], [1.72, 10.77, 3.07], [3.89, 7.38, 1.75], [7.2, 5.18, 9.27], [3.64, 4.17, 4.92], [2.55, 7.0, 10.22], [0.79, 4.69, 3.3], [9.94, 6.65, 4.28], [5.68, 5.21, 6.68], [4.34, 1.76, 2.58], [1.04, 3.85, 5.89], [0.19, 6.42, 8.89], [2.09, 8.93, 8.42], [7.31, 10.64, 7.25], [5.78, 0.87, 5.21], [9.98, 1.44, 0.08], [4.03, 9.06, 10.12], [6.69, 8.98, 9.9], [6.97, 2.67, 8.0], [8.84, 7.87, 8.43], [5.69, 4.03, 0.54], [9.29, 2.52, 2.96], [8.87, 1.29, 5.68], [6.24, 9.12, 1.52], [5.65, 0.74, 10.78], [2.96, 4.27, 0.2], [3.42, 9.3, 4.68], [9.23, 9.68, 4.89], [3.47, 5.01, 2.48], [7.34, 0.83, 2.34], [9.4, 9.22, 10.8], [9.42, 4.22, 10.1], [0.58, 0.98, 5.21], [8.64, 5.01, 2.19], [2.12, 6.78, 4.29]], "Sn": [[9.06, 5.93, 8.92], [8.34, 7.88, 4.32], [3.78, 7.63, 8.54], [5.96, 2.13, 1.39], [2.52, 8.51, 0.81], [8.56, 3.03, 6.73], [5.61, 4.3, 8.41], [1.49, 5.32, 9.81], [7.17, 8.84, 7.91], [2.71, 0.91, 1.69], [4.58, 5.73, 0.66], [2.67, 3.06, 6.6], [7.66, 4.75, 0.46], [10.7, 5.5, 5.7], [5.78, 1.12, 7.32], [7.79, 8.09, 0.64], [5.01, 2.6, 4.56], [7.91, 4.16, 3.8]]}}, "density": {"method": "The volume that VASP's r²SCAN+rVV10 gave after the learned potential's quench.", "known_error": "It was 4% from the measured density (root mean square) in 45 oxide glasses and dense films.", "g_per_cm3": 6.15}, "thermal_conductivity": {"method": "Calculated by the harmonic theory of Allen and Feldman, in r²SCAN+rVV10 without spin, by our plane-wave PAW DFT code. That relaxed the cell's atoms again at its volume, to 0.003 eV/Å, and found its force constants by perturbation theory, at 500 eV and Γ. They were interpolated to 4×4×4 wavevectors, with the long-ranged forces of the Born charges. A mode's diffusivity sums its couplings to the others by the heat flux, and we gave that sum's delta function a Gaussian's standard deviation of 1.1 meV, which is four spacings of the lower half of the modes. The modes have Bose–Einstein statistics, and the structure is frozen at every temperature. Anharmonicity, the long free paths of sound waves, any electrons' heat and a film's interfaces are left out.", "known_error": "It usually reads low, and it failed its check on films. For about 55 bulk oxide glasses at room temperature, it gave a median 0.8 of the measured value, and 0.65 to 1.1 for eight in ten. About a quarter of those were measured as diffusivities, which we multiplied by our own heat capacities. For 19 oxide and nitride films the median was 0.8 too, but that range was 0.5 to 1.6, and it predicted the changes between one laboratory's films no better than assuming none. In–Zn and In–Ga–Zn oxides read 0.45 to 0.75, and no oxide of Hf or Zr could be checked. Other temperatures are nearly unchecked, and the cold values can be much lower still, as Si₃N₄'s was at 100 K.", "at_300_k_w_per_m_k": 0.807, "along_x_y_and_z_at_300_k_w_per_m_k": [0.827, 0.822, 0.771], "by_temperature_w_per_m_k": {"100 K": 0.436, "150 K": 0.583, "200 K": 0.684, "250 K": 0.756, "300 K": 0.807, "400 K": 0.87, "500 K": 0.906, "600 K": 0.928}}, "dielectric_response": {"method": "Perturbation theory in r²SCAN+rVV10 by our DFT code, on a shifted 2×2×2 mesh, with the ions' part from the harmonic modes at Γ. One soft mode can dominate that part in a cell.", "known_error": "These weren't themselves checked against measurements. In 356 oxide cells both constants were a median 2% above those of a method in VASP, whose static constant erred by about 25% against measured oxides. That one was 1.6 to 1.8 times too high for five of nine films with much La or Zr, and only 0.4 to 0.6 of the four highest measured constants, those of Nb₂O₅, SrTa₂O₆, LaLuO₃ and a bismuth borate.", "electronic_dielectric_constant": 4.07, "static_dielectric_constant": 14.9, "mean_born_charges_e": {"Ge": 3.71, "In": 3.44, "O": -2.03, "Sn": 4.14}}, "run_times": ["r²SCAN+rVV10 relaxation, perturbation theory with a field and Allen–Feldman sums in our DFT code (102 atoms): 754 s on 16 vCPUs (AMD EPYC)."]}